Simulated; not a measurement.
{"formula": "Cs2Zn4V4O15", "space_group": "C2/c", "property": "effective masses", "method": {"name": "r²SCAN without spin–orbit coupling or phonons, as the bare bands' conductivity masses, averaged over each edge's carriers at 300 K", "program": "The DFT code and BoltzTraP2 26.3.1"}, "notes": ["A carrier's mass is the harmonic mean over directions.", "The distance to the next band is the least at one k-point, among the states within 0.1 eV of the edge.", "A density-of-states mass gives the effective density of states at 300 K, and can lie under the conductivity mass where a band isn't parabolic.", "Values are capped at 50 mₑ. A heavier mass is only rough, and the interpolation's noise can make it far too light.", "Coordinates of k are in the reciprocal axes of the conventional cell.", "The remaining notes are on the crystal's structure and ground state.", "In a chromate or an alkali metal's vanadate, the gap in r²SCAN can be too wide, as four were by 15 to 23% in our tests."], "caution": "Some of these results are doubtful; see the notes after them.", "structure": {"cell": {"a": 15.866, "b": 5.333, "c": 21, "beta": 103.03}, "sites": [["Cs", "8f", 0.1284, 0.2401, 0.1778], ["Zn", "8f", 0.0786, 0.2115, 0.9563], ["Zn", "8f", 0.1607, 0.2785, 0.3918], ["V", "8f", 0.0962, 0.23, 0.8067], ["V", "8f", 0.1298, 0.2659, 0.5433], ["O", "4e", 0, 0.6718, 0.25], ["O", "8f", 0.0436, 0.15, 0.5691], ["O", "8f", 0.093, 0.0821, 0.3205], ["O", "8f", 0.1084, 0.3885, 0.8819], ["O", "8f", 0.119, 0.4214, 0.0306], ["O", "8f", 0.1356, 0.1162, 0.4693], ["O", "8f", 0.177, 0.2959, 0.774], ["O", "8f", 0.2185, 0.2057, 0.6035]], "relaxed_in": "r²SCAN", "starting_structure": "a measured one from the Crystallography Open Database"}, "values": {"electron_mass_mₑ": 18, "electron_masses_by_direction_mₑ": {"along b": 7.7, "at 2° from [101]": "over 50", "at 14° from [10−1]": "over 50"}, "electron_density_of_states_mass_mₑ": 15, "effective_density_of_conduction_states_at_300_K_per_cm3": 1.5e+21, "conduction_bottom_at": "zone-boundary point k = (0.5, 0.5, −0.5)", "distance_to_the_next_conduction_band_eV": 0.0, "hole_mass_mₑ": 10, "hole_masses_by_direction_mₑ": {"along a": 4.1, "along b": 23, "normal to the ab plane": "over 50"}, "hole_density_of_states_mass_mₑ": 12, "effective_density_of_valence_states_at_300_K_per_cm3": 9.9e+20, "valence_top_at": "Γ", "distance_to_the_next_valence_band_eV": 0.0}, "ground_state": {"method": "r²SCAN", "program": "dft", "energy_above_hull_meV_per_atom": 0, "magnetic_order": "none"}, "notes_on_the_results": {"notes": ["Electrons, whose edge lies at the zone-boundary point k = (0.5, 0.5, −0.5): 7.65 mₑ along b, 51 at 2° from [101] and 82 at 14° from [10−1], with a harmonic mean of 18.5. Their density-of-states mass, with all bands and valleys, is 15.4 mₑ. At the edge's own wavevector, the next band lies 0.01 eV higher. Among the states within 0.1 eV of the edge, that vertical distance falls to zero.", "Holes, whose edge lies at Γ: 4.13 mₑ along a, 22.6 along b and 170 normal to the ab plane, with a harmonic mean of 10.3. Their density-of-states mass, with all bands and valleys, is 11.6 mₑ. At the edge's own wavevector, the next band lies 0.02 eV lower. Among the states within 0.1 eV of the edge, that vertical distance falls to zero.", "HSE06 puts the valence top at zone-boundary point k = (0.5, 0.5, −0.5), so the holes' masses may differ from these."], "on_the_method": {"known_error": "We have no test on bands as narrow as its electrons' and holes', whose masses depend strongly on the functional, and whose real carriers often hop as small polarons."}}, "run_times": {"this_property": ["r²SCAN single point with band energies, 6 runs (50 atoms, 12 k-points): from 8 s (bands at 1 k-point) to 2.0 min (bands at 320 k-points) on 16 vCPUs (AMD EPYC), summing to 5.8 min.", "BoltzTraP2, band interpolation and Boltzmann transport (50 atoms, 24 bands, 204 irreducible k-points): 7 s on 4 vCPUs (AMD EPYC).", "Together these used 92 vCPU-minutes."]}}